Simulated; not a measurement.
{"step": "SiHCl3* → SiCl3* + H*", "face": "C49-TiSi₂(021)", "about": "Part of a network of reactions for the thermal atomic layer deposition of TiSi2 on itself. The slab was cut from the crystal at rev-vdW-DF2's lattice (a = 3.537, b = 13.585, c = 3.572 Å), and is 8.6 Å thick, with its lowest 56% of atoms held and Si outermost. In rev-vdW-DF2 it had the lowest surface energy, by only 0.1%, of 34 endings of 9 low-index faces that aren't polar, each in its smallest cell, at chemical potentials midway between those of the film's equilibria with its two neighbouring solids. In rev-vdW-DF2's tests of this slab with Cl, CO and an adatom, a finer k-mesh than the energies' moved an energy of adsorption by up to 0.010 eV (0.7%), a wider cell (where the site was the same) by 0.01 eV (0.8%), and more held layers by 0.04 eV (3.3%), where the percentages are of those energies' mean size. By rev-vdW-DF2's static energies this ending would take up more Si even at the film's Si-poor limit, so a lone fragment here binds to a face that would probably be partly covered. The solid TiSi2 of a cycle's reactions is the usual form, against which this one's static energy is -0.015 eV an atom in rev-vdW-DF2. The film is taken to be this form of the crystal, though it may grow in another, or be amorphous.", "method": "Plane-wave PAW DFT in our DFT code. rev-vdW-DF2 made the structures and vibrations, from starts that learned potentials proposed, and r²SCAN+rVV10, optB88-vdW and RPBE are single points on those structures. optB88-vdW is close kin to rev-vdW-DF2, so their agreement shows little, and RPBE has no dispersion, so it binds large fragments too weakly. A star marks what is adsorbed. Each fragment is alone in its cell on a clean face, where a film that grows is crowded and rough. Energies are electronic, with no zero-point energy unless they say so. The slab is Ti30Si60, with its lowest 50 atoms held, in a cell of 1.36 nm² by 25 Å, with a dipole correction. Its k-mesh is 2×2 shifted for structures and 3×3 for energies, which are extrapolated from a Gaussian smearing of 0.2 eV. Each energy had a search for lower electronic states. rev-vdW-DF2's also tested for a magnet, and the other methods have spin only where it found one. Wavenumbers are with the slab held still, so by the reduced mass the stretch of a bond to one of its atoms is too low, by up to about half where that atom is much the lighter. Reactants and products are each at their lowest found, and apart, from runs that aren't among those timed here. For a metal complex that any cycle doses, a whole silane, H2, O2, O3 and N2O, that is only among the forms in which it lands from the gas. Free molecules and solids were relaxed in rev-vdW-DF2 too, in cells and meshes of their own, and each method has one cutoff for them and the slab. Atoms count as bonded within 1.22 times the sum of their covalent radii plus 0.1 Å, and hollows of different stacking aren't told apart.", "search": "The learned potential PET-MAD began 18 scans and 40 guesses with the bonds half made, and refined the lowest, which it also tried at 24 other places. Another learned potential climbed from 32 copies of the lowest tops. DFT tried 3 of the lowest paths, and a lower one may exist. Moves between sites and conformers are taken to be faster than the step. One calculator jumped between all these structures, which is the likely cause of any warning on its trajectory's energy.", "known_errors": ["Against 15 barriers of small molecules on Ru, Rh, Ir and NiAl, derived from measurements (three are those of functionals that match molecular beams, one of them RPBE), the mean absolute error was 0.41 eV (46% of the mean size) in rev-vdW-DF2, 0.50 (55%) in r²SCAN+rVV10, 0.35 (39%) in optB88-vdW and 0.16 (18%) in RPBE. On average rev-vdW-DF2 put the 7 from the gas 0.56 eV (77%) too low, the 5 splittings on the surface 0.29 eV (31%) too low and the 3 recombinations 0.28 eV (22%) too high. In rev-vdW-DF2, 29 differences between them of over 0.2 eV (0.87 on average) were 58% off, and 86% had the right sign. So rev-vdW-DF2 missed our pass mark (0.2 eV and 25%, with differences under 50% off and 85% right in sign). RPBE met it. Trends between faces are barely tested. No measured case had a halogen, a precursor or a large ligand, or was on Mo or a silicide.", "A random 162 steps were searched again on PET-MAD alone, about three times as hard and from another seed. In rev-vdW-DF2 its top was over 0.1 eV lower (about 14% of a typical barrier) in 24, and that much higher in 11. Only 10 of the lower ones were converged saddles that lead to the products, and those were at most 0.5 eV lower.", "As a test of the program alone, VASP made r²SCAN+rVV10 single points on the same structures for 1099 steps of smaller fragments without spin. Its barriers differed from our DFT code's by a mean 0.004 eV (0.6% of their mean size), and by at most 0.03."], "outcome": "The top is a saddle that was converged on DFT's forces, with a negative curvature along its mode. DFT relaxations from its two sides gave the structures before and after it. Those could stop at 0.05 eV/Å, so either may be a shelf and no true minimum.", "top_above_the_reactants_eV": {"rev-vdW-DF2": 0.18, "r²SCAN+rVV10": 0.22, "optB88-vdW": 0.25, "RPBE": 0.51, "range": "0.33 eV, 114% of their mean size (0.07 eV without RPBE)"}, "top_above_the_free_molecule_eV": {"rev-vdW-DF2": -0.16, "r²SCAN+rVV10": -0.13, "optB88-vdW": -0.2, "RPBE": 0.7, "range": "0.90 eV, 303% of their mean size (0.07 eV without RPBE)", "signs": "differ, but only by RPBE's"}, "reaction_energy_eV": {"rev-vdW-DF2": -0.87, "r²SCAN+rVV10": -1.02, "optB88-vdW": -0.8, "RPBE": -0.47, "range": "0.55 eV, 70% of their mean size (0.22 eV without RPBE)", "signs": "agree"}, "rates": {"about": "By transition-state theory, at kT/h over the highest in free energy of the top and the two sides, with no tunnelling, diffusion or count of equivalent paths. Where two fragments meet, a constant is per site, and is to be multiplied by both coverages. The adsorbate's atoms vibrate harmonically on a rigid slab, with imaginary modes and those under 50 cm⁻¹ raised to that, which understates the entropy of what is loosely bound.", "°C": [200, 300, 400], "forward": {"rev-vdW-DF2_zero_point_change_to_the_top_eV": -0.04, "rev-vdW-DF2_prefactor_over_the_top_at_300_°C_per_s": "6.9e+11", "log10_rate_constant_per_s": {"rev-vdW-DF2": [10.4, 10.7, 10.9], "r²SCAN+rVV10": [10.0, 10.3, 10.6], "optB88-vdW": [9.6, 10.0, 10.3], "RPBE": [6.9, 7.8, 8.4], "range": [3.5, 2.9, 2.5], "range_without_RPBE": [0.8, 0.7, 0.6]}}, "backward": {"rev-vdW-DF2_zero_point_change_to_the_top_eV": 0.01, "rev-vdW-DF2_prefactor_over_the_top_at_300_°C_per_s": "3.4e+12", "log10_rate_constant_per_s": {"rev-vdW-DF2": [1.3, 3.2, 4.6], "r²SCAN+rVV10": [-0.7, 1.6, 3.2], "optB88-vdW": [1.3, 3.3, 4.6], "RPBE": [2.1, 3.9, 5.2], "range": [2.8, 2.3, 2.0], "range_without_RPBE": [2.0, 1.7, 1.4]}}, "from_the_gas": {"about": "Of an ideal gas that is trapped at every collision, and then either leaves or takes this step, on 15 sites a nm².", "collisions_per_site_and_s_at_10_Pa": [6900.0, 6300.0, 5800.0], "log10_chance_per_collision": {"rev-vdW-DF2": [-2.5, -2.6, -2.7], "r²SCAN+rVV10": [-2.9, -2.9, -3.0], "optB88-vdW": [-2.1, -2.4, -2.5], "RPBE": [-11.6, -10.2, -9.2], "range": [9.5, 7.8, 6.7], "range_without_RPBE": [0.8, 0.5, 0.5]}}}, "in_rev-vdW-DF2": {"apart": {"SiHCl3*": "no bond to the slab", "SiCl3*": "Si to 1 Si", "H*": "H to 1 Si"}, "along_the_path": {"before": {"eV_against_the_top_on_the_structures_mesh": -0.12, "parting_Si2–H3_Å": 1.49, "bonded": "no bond to the slab"}, "top": {"eV_against_the_top_on_the_structures_mesh": 0.0, "parting_Si2–H3_Å": 1.56, "bonded": "H to 1 Ti"}, "after": {"eV_against_the_top_on_the_structures_mesh": -0.35, "parting_Si2–H3_Å": 2.1, "bonded": "Si to 2 Si and 1 Ti; H to 1 Si and 1 Ti"}}, "at_the_top": {"bonds_to_the_slab_Å": {"H3–Ti(s)": [1.93]}, "own_bonds_Å": {"Cl1–Si2": 2.06, "Si2–H3": 1.56, "Si2–Cl4": 2.05, "Si2–Cl5": 2.05}, "bader_charge_e": -0.2, "bader_charges_e": {"Cl1": -0.73, "Si2": 2.64, "H3": -0.65, "Cl4": -0.73, "Cl5": -0.73}, "work_function_eV": {"clean": 4.95, "with_it": 5.01}, "d_band_centre_of_the_bonded_atoms_when_clean_eV": 1.01, "largest_move_of_a_slab_atom_Å": 0.17, "wavenumbers_cm-1": "125i 22 28 34 79 109 157 171 181 368 541 555 637 764 1799", "structure_Å": "Cl1 0.00 0.00 2.92; Si2 -1.28 -1.47 2.25; H3 -1.70 -1.95 0.83; Cl4 -3.13 -1.05 3.03; Cl5 -0.61 -3.25 3.02; Ti(s) -1.20 -1.38 -0.95"}}, "notes": ["SiHCl3* is taken as it lands from the gas, with no full bond from its Si to the slab. A form with one may be much lower, and may be the one in which it lands on another face.", "In RPBE the reactant lies above the free molecule at this structure, so that method's rates here mean little."], "run_times": ["a search for a fragment's poses with the learned potential PET-MAD (95 atoms): 489 s on 16 vCPUs (AMD EPYC).", "a search for a step's saddles with the learned potential PET-MAD (95 atoms): 1,079 s on 16 vCPUs (AMD EPYC).", "rev-vdW-DF2 search for a saddle and its ends in our DFT code, with the learned potential PET-MAD choosing the steps, 2 runs (95 atoms): 507 to 581 s each on 16 vCPUs (Intel Xeon).", "rev-vdW-DF2 relaxation of a slab in our DFT code (90 atoms): 52 s on 16 vCPUs (Intel Xeon).", "rev-vdW-DF2 single point on a slab in our DFT code, with a search for lower electronic states, 3 runs (90 to 95 atoms): 31 to 504 s each on 16 vCPUs (AMD EPYC, Intel Xeon).", "r²SCAN+rVV10 single point on a slab in our DFT code, with a search for lower electronic states, 2 runs (90 to 95 atoms): 119 to 191 s each on 16 vCPUs (AMD EPYC, Intel Xeon).", "optB88-vdW single point on a slab in our DFT code, with a search for lower electronic states, 2 runs (90 to 95 atoms): 33 to 49 s each on 16 vCPUs (AMD EPYC).", "RPBE single point on a slab in our DFT code, with a search for lower electronic states, 2 runs (90 to 95 atoms): 44 to 46 s each on 16 vCPUs (AMD EPYC, Intel Xeon).", "searches for saddles and their ends with a learned potential, and not DFT (95 atoms): 7 s on one shared H100.", "rev-vdW-DF2 force constants of an adsorbate by finite differences in our DFT code (95 atoms): 389 s on 16 vCPUs (AMD EPYC)."]}